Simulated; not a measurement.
{"series": "Ions by the loss of Cl from YClₙ, in the gas", "what_changes": "the number of Cl ligands, n", "about": "These values are gathered from the members' own records, and the series may have further members that aren't given here. A pair of members is compared in the methods that have both. The methods disagree on it if two put it in opposite orders, each by more than any stated margin, and it's otherwise too close to tell if one is within that margin. Signs are counted likewise. A percentage is null where the mean size is within the margin. Agreement between methods doesn't show that they're right.", "quantities": [{"quantity": "the threshold at 0 K of dissociative attachment, with the electron on what is lost, in eV", "methods_and_checks": ["A threshold is the least energy that an electron has to bring for the parts at rest, with no barrier or resonance calculated, and a negative one means that the step gives out energy. Single points in PySCF, in a triple-zeta basis with diffuse functions (quadruple zeta for CCSD(T)), on ωB97X-D3(BJ) structures, with a shared spin–orbit shift and, unless the value is vertical, zero-point energy. A member may never have been made. Each ion has the lowest form that any start reached. Other isomers weren't searched for, and may lie lower. Thresholds of attachment aren't checked against measurements."], "members": [{"member": "e⁻ + YCl → Y + Cl⁻", "note": "One determinant may give only part of the spin–orbit lowering of the free Y, so thresholds that produce it may be too high.", "ωB97M-V": 1.63, "PBE0-D3(BJ)": 1.6, "r²SCAN-D4": 1.41, "B2GP-PLYP-D3(BJ)": 1.79, "CCSD(T)": 1.77}, {"member": "e⁻ + YCl2 → YCl + Cl⁻", "ωB97M-V": 1.28, "PBE0-D3(BJ)": 1.58, "r²SCAN-D4": 1.81, "B2GP-PLYP-D3(BJ)": 1.43, "CCSD(T)": 1.27}, {"member": "e⁻ + YCl3 → YCl2 + Cl⁻", "ωB97M-V": 1.76, "PBE0-D3(BJ)": 1.72, "r²SCAN-D4": 1.75, "B2GP-PLYP-D3(BJ)": 1.72, "CCSD(T)": 1.78}], "agreement": {"margin": 0.05, "all methods": {"on_each_member's_sign": {"agree": 3, "disagree": 0}, "on_each_pair's_order": {"agree": 0, "disagree": 3}}, "PBE0-D3(BJ) against ωB97M-V": {"on_each_member's_sign": {"agree": 3, "disagree": 0}, "on_each_pair's_order": {"agree": 2, "disagree": 0, "too_close_to_tell": 1}, "mean_difference": 0.0767, "mean_absolute_difference_as_percent_of_the_mean_size": 7.9, "mean_absolute_difference_in_changes_between_members_as_percent_of_their_mean_size": 70.8}, "r²SCAN-D4 against ωB97M-V": {"on_each_member's_sign": {"agree": 3, "disagree": 0}, "on_each_pair's_order": {"agree": 1, "disagree": 2}, "mean_difference": 0.1, "mean_absolute_difference_as_percent_of_the_mean_size": 16.3, "mean_absolute_difference_in_changes_between_members_as_percent_of_their_mean_size": 156.2}, "B2GP-PLYP-D3(BJ) against ωB97M-V": {"on_each_member's_sign": {"agree": 3, "disagree": 0}, "on_each_pair's_order": {"agree": 2, "disagree": 1}, "mean_difference": 0.09, "mean_absolute_difference_as_percent_of_the_mean_size": 7.5, "mean_absolute_difference_in_changes_between_members_as_percent_of_their_mean_size": 41.7}, "CCSD(T) against ωB97M-V": {"on_each_member's_sign": {"agree": 3, "disagree": 0}, "on_each_pair's_order": {"agree": 2, "disagree": 0, "too_close_to_tell": 1}, "mean_difference": 0.05, "mean_absolute_difference_as_percent_of_the_mean_size": 3.6, "mean_absolute_difference_in_changes_between_members_as_percent_of_their_mean_size": 31.3}}}, {"quantity": "the threshold at 0 K of dissociative ionisation, in eV", "methods_and_checks": ["A threshold is the least energy that an electron has to bring for the parts at rest, with no barrier or resonance calculated, and a negative one means that the step gives out energy. Single points in PySCF, in a triple-zeta basis with diffuse functions (quadruple zeta for CCSD(T)), on ωB97X-D3(BJ) structures, with a shared spin–orbit shift and, unless the value is vertical, zero-point energy. A member may never have been made. Each ion has the lowest form that any start reached. Other isomers weren't searched for, and may lie lower. The check that follows covers only the members that are marked as within it. On 16 measured thresholds of dissociative ionisation (of halomethanes, three hydrides and three carbonyls), ωB97M-V is off by a mean of 0.25 eV (2.1%), which passes the limit of 3% that was set beforehand, as do its trends."], "members": [{"member": "e⁻ + YCl → Y⁺ + Cl + 2 e⁻", "note": "The methods disagree on the spin of Y⁺: the triplet is lower in PBE0-D3(BJ) and r²SCAN-D4, by up to 0.10 eV. The relaxed Y⁺ is taken as the singlet in every method. In ωB97M-V, Y⁺ is a mixture of spins (⟨S²⟩ is 0.51, against 0.00 for a pure singlet), and no energy is corrected for that.", "ωB97M-V": 11.39, "PBE0-D3(BJ)": 11.37, "r²SCAN-D4": 11.15, "B2GP-PLYP-D3(BJ)": 11.42, "CCSD(T)": 11.41}, {"member": "e⁻ + YCl2 → YCl⁺ + Cl + 2 e⁻", "ωB97M-V": 11.46, "PBE0-D3(BJ)": 11.47, "r²SCAN-D4": 11.57, "B2GP-PLYP-D3(BJ)": 11.46, "CCSD(T)": 11.46}, {"member": "e⁻ + YCl3 → YCl2⁺ + Cl + 2 e⁻", "ωB97M-V": 11.91, "PBE0-D3(BJ)": 11.81, "r²SCAN-D4": 11.84, "B2GP-PLYP-D3(BJ)": 11.86, "CCSD(T)": 11.94}], "agreement": {"margin": 0.05, "all methods": {"on_each_member's_sign": {"agree": 3, "disagree": 0}, "on_each_pair's_order": {"agree": 2, "disagree": 0, "too_close_to_tell": 1}}, "PBE0-D3(BJ) against ωB97M-V": {"on_each_member's_sign": {"agree": 3, "disagree": 0}, "on_each_pair's_order": {"agree": 3, "disagree": 0}, "mean_difference": -0.0367, "mean_absolute_difference_as_percent_of_the_mean_size": 0.4, "mean_absolute_difference_in_changes_between_members_as_percent_of_their_mean_size": 21.2}, "r²SCAN-D4 against ωB97M-V": {"on_each_member's_sign": {"agree": 3, "disagree": 0}, "on_each_pair's_order": {"agree": 3, "disagree": 0}, "mean_difference": -0.0667, "mean_absolute_difference_as_percent_of_the_mean_size": 1.2, "mean_absolute_difference_in_changes_between_members_as_percent_of_their_mean_size": 67.3}, "B2GP-PLYP-D3(BJ) against ωB97M-V": {"on_each_member's_sign": {"agree": 3, "disagree": 0}, "on_each_pair's_order": {"agree": 2, "disagree": 0, "too_close_to_tell": 1}, "mean_difference": -0.00667, "mean_absolute_difference_as_percent_of_the_mean_size": 0.2, "mean_absolute_difference_in_changes_between_members_as_percent_of_their_mean_size": 15.4}, "CCSD(T) against ωB97M-V": {"on_each_member's_sign": {"agree": 3, "disagree": 0}, "on_each_pair's_order": {"agree": 2, "disagree": 0, "too_close_to_tell": 1}, "mean_difference": 0.0167, "mean_absolute_difference_as_percent_of_the_mean_size": 0.1, "mean_absolute_difference_in_changes_between_members_as_percent_of_their_mean_size": 5.8}}}, {"quantity": "the threshold at 0 K of dissociative attachment, with the electron on what remains, in eV", "methods_and_checks": ["A threshold is the least energy that an electron has to bring for the parts at rest, with no barrier or resonance calculated, and a negative one means that the step gives out energy. Single points in PySCF, in a triple-zeta basis with diffuse functions (quadruple zeta for CCSD(T)), on ωB97X-D3(BJ) structures, with a shared spin–orbit shift and, unless the value is vertical, zero-point energy. A member may never have been made. Each ion has the lowest form that any start reached. Other isomers weren't searched for, and may lie lower. Thresholds of attachment aren't checked against measurements."], "members": [{"member": "e⁻ + YCl2 → YCl⁻ + Cl", "ωB97M-V": 4.35, "PBE0-D3(BJ)": 4.34, "r²SCAN-D4": 4.36, "B2GP-PLYP-D3(BJ)": 4.47, "CCSD(T)": 4.23}, {"member": "e⁻ + YCl3 → YCl2⁻ + Cl", "ωB97M-V": 3.76, "PBE0-D3(BJ)": 3.88, "r²SCAN-D4": 4.13, "B2GP-PLYP-D3(BJ)": 3.71, "CCSD(T)": 3.66}], "agreement": {"margin": 0.05, "all methods": {"on_each_member's_sign": {"agree": 2, "disagree": 0}, "on_each_pair's_order": {"agree": 1, "disagree": 0}}, "PBE0-D3(BJ) against ωB97M-V": {"on_each_member's_sign": {"agree": 2, "disagree": 0}, "on_each_pair's_order": {"agree": 1, "disagree": 0}, "mean_difference": 0.055, "mean_absolute_difference_as_percent_of_the_mean_size": 1.6, "mean_absolute_difference_in_changes_between_members_as_percent_of_their_mean_size": 22.0}, "r²SCAN-D4 against ωB97M-V": {"on_each_member's_sign": {"agree": 2, "disagree": 0}, "on_each_pair's_order": {"agree": 1, "disagree": 0}, "mean_difference": 0.19, "mean_absolute_difference_as_percent_of_the_mean_size": 4.7, "mean_absolute_difference_in_changes_between_members_as_percent_of_their_mean_size": 61.0}, "B2GP-PLYP-D3(BJ) against ωB97M-V": {"on_each_member's_sign": {"agree": 2, "disagree": 0}, "on_each_pair's_order": {"agree": 1, "disagree": 0}, "mean_difference": 0.035, "mean_absolute_difference_as_percent_of_the_mean_size": 2.1, "mean_absolute_difference_in_changes_between_members_as_percent_of_their_mean_size": 28.8}, "CCSD(T) against ωB97M-V": {"on_each_member's_sign": {"agree": 2, "disagree": 0}, "on_each_pair's_order": {"agree": 1, "disagree": 0}, "mean_difference": -0.11, "mean_absolute_difference_as_percent_of_the_mean_size": 2.7, "mean_absolute_difference_in_changes_between_members_as_percent_of_their_mean_size": 3.4}}}]}